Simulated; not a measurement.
{"formula": "Ba3(PO4)2", "space_group": "R-3m", "property": "point defect", "of": {"defect": "O vacancy", "site": ["O", "18h", 0.1501, 0.8499, 0.5674]}, "method": {"name": "r²SCAN supercell at one k-point, searched from several starting structures in PBEsol, corrected for its size, and set against HSE06's band edges", "program": "VASP 6.6.1, with our DFT code for the band edges and the permittivity, and pydefect 0.10.1 for the correction", "known_error": "Seven anion vacancies' levels were 0.6 eV from measured ones on average; formation energies were 0.5 eV off for Schottky and Frenkel pairs, nearly all in halides, and a like calculation of neutral oxygen vacancies was 0.8 eV off."}, "notes": ["The remaining notes are on the crystal's structure and ground state.", "The gap in r²SCAN is typically 20 to 30% too narrow, by our tests."], "caution": "Some of these results are doubtful; see the notes after them.", "structure": {"cell": {"a": 5.613, "c": 21.063}, "sites": [["Ba", "3a", 0, 0, 0], ["Ba", "6c", 0, 0, 0.2088], ["P", "6c", 0, 0, 0.4075], ["O", "6c", 0, 0, 0.3345], ["O", "18h", 0.1501, 0.8499, 0.5674]], "relaxed_in": "r²SCAN", "starting_structure": "a measured one from the Crystallography Open Database"}, "values": {"host_band_gap_eV": 7.0, "stable_charges": [2, 0], "further_charges_may_be_stable": true, "transition_levels": [{"charges": "+2/0", "above_valence_band_eV": 2.98, "below_conduction_band_eV": 4.02}], "formation_energy_with_fermi_level_at_valence_band_top_eV": {"+2": -4.97, "+1": -1.67, "0": 1.0}, "formation_energy_with_fermi_level_in_mid_gap_eV": 1.0, "growth_for_these_energies": {"favours_the_defect": "most", "chemical_potentials_from_elements_at_0_K_eV": {"O": -4.33}, "in_equilibrium_with": ["solid Ba₅P₄ from the Materials Project", "solid Ba₄P₂O from the Materials Project"]}, "opposite_growth": {"chemical_potentials_from_elements_at_0_K_eV": {"O": -1.1}, "in_equilibrium_with": ["O₂ gas at 1000 K and 1 bar"], "adds_to_formation_energy_eV": 3.23}, "capture_of_a_carrier": {"charge_before": 2, "captures": "electron", "zero_phonon_line_eV": 3.71, "relaxation_energy_eV": 2.67, "mean_phonon_energy_meV": 20, "huang_rhys_factor": 134.0, "classical_barrier_to_nonradiative_capture_eV": 0.1, "emission_peak_if_radiative_eV": 1.04, "emission_width_at_300_K_eV": 0.9}}, "ground_state": {"method": "r²SCAN", "program": "our DFT code", "energy_above_hull_meV_per_atom": 0, "magnetic_order": "none"}, "notes_on_the_results": {"notes": ["Charges from +2 to −4 were calculated, in a supercell of 52 atoms whose images lie 9.6 Å apart. There, at one mean-value k-point, away from Γ, VASP relaxed 17 defect structures with PBEsol, and then, with r²SCAN, the best at each charge that the defect held. A relaxation stops, often at its first step in the second functional, once it is predicted to gain under 4 meV more in the first or 8 meV in the second, and that gain is counted. One that runs out of steps may have up to 50 meV left. The size correction (after Kumagai and Oba) uses a static permittivity of 9.8 to 15.7 by axis. Of two sites it is on the one that is lowest at a charge of +2, by 0.76 eV in PBEsol. Its other charges were started only there, and on another site its levels may differ.", "Aligned by the mean electrostatic potential, HSE06's valence-band top lies 0.82 eV below r²SCAN's, and its conduction-band bottom 0.28 eV above r²SCAN's, whose gap is 5.90 eV with the supercell's settings. Unless it is said below, a deep level stays put while those edges move, so its depth changes by that edge's shift.", "The level (+2/0) takes more than one electron at once (negative U), and there the charge +1 lies 0.31 eV higher.", "At a charge of +2, one O atom nearby moves 1.0 Å towards the site, and then has 2 P at 1.66 to 1.73 Å, while one other O atom moves 0.9 Å towards the site. At a charge of 0, its nearest P (at first 1.55 Å away) moves about 0.1 Å inwards. At a charge of −4, one O atom nearby moves 1.7 Å away from the site, and then has 1 P at 1.75 Å and 1 Ba at 2.54 Å.", "At a charge of −2 it or the atoms near it can rearrange, but the best such structure that was found misses being stable by 0.49 eV where it comes nearest: one O atom nearby moves 1.7 Å away from the site, and then has 1 P at 1.74 Å and 1 Ba at 2.50 Å.", "At a charge of +2 the defect can capture an electron from the conduction-band bottom, which frees 3.71 eV. The atoms then move, by 10.0 amu^½ Å in mass-weighted distance, and give 2.67 eV to phonons, so the emission peaks at 1.04 eV. Of that relaxation, 0.40 eV is the correction for the cell's size, mostly for the ions' polarisation beyond it. The motion and its forces are only those within the cell. By the forces that set off that motion, the phonons' mean energy is 20 meV, and so the Huang–Rhys factor is 134. That makes the band 0.54 eV wide at half its height in the cold, and 0.90 eV at 300 K. The two states' parabolas cross 0.10 eV up, which is the classical barrier to capture without light. Any error in HSE06's gap passes into these energies. This capture is at the level (+2/+1), 3.29 eV above the valence-band top and 3.71 eV below the conduction-band bottom. That isn't among the levels above, since the state at a charge of +1 misses being stable by 0.31 eV where it comes nearest. In that state, with one unpaired electron and 92% of the atoms' spin on one P and three O, its nearest P (at first 1.55 Å away) moves about 0.1 Å outwards. Stiff modes rule the phonons' mean energy, so the Huang–Rhys factor is a lower bound. The electron is taken from its band's edge, though by this method it first traps itself in this crystal, by 0.43 eV, which would lower the zero-phonon line by as much. In our tests in GaN, this method's emission peaks were 0.15 to 0.9 eV too low.", "At a charge of −4 the defect has more electrons than its kind usually holds. The extra electrons may be trapped on the host's atoms beside it, and no run shows whether they would be lower if trapped far away.", "A charge more negative than −2 would be unusual for this defect, and isn't counted. Whether a charge more negative than 0 is stable isn't known, since that turns on an energy that this method can't give.", "These numbers aren't settled, and are only for information. With the Fermi level at the valence-band top, the formation energy came out at 7.60 eV at a charge of −1, 14.10 eV at −2, 20.50 eV at −3 and 26.23 eV at −4. Counted from the valence-band top, the runs put the level (0/−4) at 6.31 eV.", "O₂ is taken as no richer than at 1000 K and 1 bar, and all else is at 0 K. With the Fermi level less than 2.48 eV above the valence-band top its energy is below zero, so it would form until it had pushed the Fermi level back.", "Only the nearest neighbours are listed, so longer bonds may be left out. HSE06 often makes so wide a gap too narrow, by a few tenths of an eV or, in the widest, by over 2 eV, so levels may lie further from one edge or both than is given, and one just inside the true gap may be missed. The edges' error also passes into the formation energies of charged states, and of those with a shallow or localised carrier."]}, "run_times": {"this_property": ["Our DFT code, r²SCAN single point (13 atoms, 4×4×4 k-mesh): 9 s on 4 vCPUs (AMD EPYC).", "Our DFT code, HSE06 single point with band energies (13 atoms, 36 k-points, bands at 4 k-points): 43 s on 16 vCPUs (AMD EPYC).", "Our DFT code, r²SCAN single point with band energies (13 atoms, 108 k-points, bands at 4 k-points): 7 s on 4 vCPUs (AMD EPYC).", "Our DFT code, r²SCAN DFPT Γ-point phonons, permittivity and Born charges with their ground state (13 atoms, 4×4×4 k-mesh, further k-points of its own for the field's response): 19 s on 16 vCPUs (AMD EPYC).", "pydefect, finite-size charge corrections, 22 runs: 2 to 3 s each on 4 vCPUs (AMD EPYC), summing to 49 s.", "Its runs, timed or not, include those on the perfect crystal, and any on an element, but not those behind its hull of competing phases."]}}